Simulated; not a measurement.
{"formula": "LiPuO2(PO4)", "space_group": "P-1", "property": "refractive index and optical absorption", "method": {"name": "r²SCAN by independent particles, moved to HSE06's gap, without excitons, local fields, phonons or spin–orbit coupling", "program": "dft", "known_error": "We have no test on magnets, and in our tests on 54 other crystals with direct gaps over 1.2 eV, it missed the refractive index measured below the gap by 3% on average."}, "notes": ["Spin–orbit coupling, which is left out, splits a partly filled f shell, and may change the gap and this spectrum markedly.", "The onsets share the error of HSE06's gap. We have no test on such magnets, and in our tests on four magnetic dioxides of actinides HSE06 missed the measured gap by 0.3 eV on average.", "Coordinates of k are in the reciprocal axes of the conventional cell.", "The remaining notes are on the crystal's structure and ground state.", "A partly filled 5f shell has several states in r²SCAN, and a calculation can end in one that is up to 0.1 eV per atom above the lowest, with another gap and another ranking of the magnetic orders.", "r²SCAN puts the filled 5f levels of plutonium too high and the empty ones too low, so the real gap may be much wider than r²SCAN's, as it was by 1.5 to 2 eV in our tests of three dioxides.", "With spin–orbit coupling a gap in r²SCAN is usually too narrow, so it needn't be nearer the real one than the gap without.", "r²SCAN can choose the wrong magnetic order, or give one to a crystal that really has none."], "caution": "Some of these results are doubtful; see the notes after them.", "values": {"refractive_index_at_long_wavelengths": 1.83, "electronic_permittivity": 3.35, "refractive_index_at_589_nm": 1.88, "refractive_index_at_589_nm_by_polarisation": {"at 23° from b": 1.85, "at 46° from c": 1.88, "another way at 46° from c": 1.92}, "birefringence_at_long_wavelengths": 0.076, "birefringence_at_589_nm": 0.064, "abbe_number": 19, "onset_of_direct_absorption_at_1_per_μm_eV": 3.26, "onset_above_band_gap_eV": 0.1, "onset_of_direct_absorption_at_10_per_μm_eV": 3.87, "direct_absorption_at_589_nm_per_μm": 0, "efficiency_of_an_ideal_solar_cell_0.5_μm_thick_by_direct_absorption_percent": 2.3}, "structure": {"cell": {"a": 4.931, "b": 5.07, "c": 9.942, "alpha": 89.99, "beta": 82.65, "gamma": 74.74}, "sites": [["Li", "2i", 0.0631, 0.5475, 0.2288], ["Pu", "1a", 0, 0, 0], ["Pu", "1h", 0.5, 0.5, 0.5], ["P", "2i", 0.4289, 0.9719, 0.2557], ["O", "2i", 0.1695, 0.532, 0.5972], ["O", "2i", 0.2316, 0.6759, 0.0083], ["O", "2i", 0.2217, 0.1466, 0.1649], ["O", "2i", 0.2769, 0.1476, 0.8279], ["O", "2i", 0.3107, 0.7356, 0.3136], ["O", "2i", 0.4521, 0.1527, 0.3738]], "relaxed_in": "r²SCAN", "starting_structure": "a guess, made by putting other elements into another crystal's structure, and relaxing or resizing it with learned potentials"}, "ground_state": {"method": "r²SCAN", "program": "dft", "energy_above_hull_meV_per_atom": 0, "magnetic_order": "ferromagnetic", "kind_of_order_is_decided_in_this_method": false}, "notes_on_the_results": {"notes": ["Every transition is moved up by 1.69 eV, which makes the least direct gap 3.19 eV, as in HSE06. The band gap in HSE06 is 3.16 eV, and without phonons nothing is absorbed between the two.", "The transition across r²SCAN's least direct gap, at the zone-boundary point k = (0.5, 0.5, 0), is forbidden or nearly so: its Kane energy 2|p|²/m is under 0.01 eV. No transition at that point up to 3.0 eV higher has a mean Kane energy of 1 eV.", "Some polarisation reaches 1 per μm at 3.22 eV, and at 3.51 eV all of them do, a spread of 0.29 eV. The first polarisation lies at 44° from c and the last at 45° from a, 81° apart.", "Up to 10 eV, the mean ε₂, smoothed by 0.1 eV, has peaks of 1.8 at 4.4 eV, 1.9 at 8.2 eV and 1.6 at 9.0 eV.", "Sunlight (AM1.5G) offers 1.2 mA/cm² above the band gap of 3.16 eV, of which a film 500 nm thick on a mirror, with no reflection at its front, absorbs 0.9. With only the radiative loss of a perfect absorber with that gap, a film's efficiency would be 2.3%. That is as uncertain as the absorption near the edge.", "The shift exceeds the gap that it corrects, so the strength of the absorption near the edge is uncertain. Where that absorption is strong, the index is uncertain too, even at long wavelengths. In a magnet one shift for all transitions is crude, and those within an ion's own shell, which colour many such crystals, are missing. With Pu, spin–orbit coupling could lower the edge by anything from almost nothing to about 1.2 eV, and no value from this spectrum is corrected for that. If p, d or f levels of Pu form a band edge, spin–orbit coupling mixes them, which can brighten a weak or forbidden transition, though not one that parity forbids, and can shrink the spread between polarisations. r²SCAN misplaces the f levels of Pu, so the transitions from or to them are unreliable.", "The remaining notes are on the crystal's structure and ground state.", "The ground state's moments on plutonium are the spins alone, without the orbital moments that spin–orbit coupling brings. The real moments on plutonium, and their order, may be quite different, or they may vanish.", "The magnetic order is undecided, since the lowest states are too close to rank with confidence.", "The gap depends on the order: in r²SCAN and on the same k-points, another state, with opposed spins and no net moment, has a gap that is 0.12 eV wider."]}, "run_times": {"this_property": ["HSE06 single point with band energies, 2 runs (18 atoms, 32 k-points, bands at 4 k-points, spin-polarised): 7.0 to 8.0 min each on 16 vCPUs.", "PBEsol+U single point, 2 runs (18 atoms, 12 k-points, spin-polarised): 15 to 34 s each on 4 vCPUs (Intel Xeon).", "PBEsol+U search for the lowest filling of the orbitals (18 atoms, 12 k-points, spin-polarised, light settings): 2.1 min on 4 vCPUs (Intel Xeon).", "r²SCAN single point with independent-particle optics, 2 runs (18 atoms, 168 k-points, spin-polarised): 3.1 min (1 k-point for the optics, 48 empty bands) and 7.9 min (77 empty bands, k·p interpolation between the k-points) on 16 vCPUs.", "Together these used 7.1 vCPU-hours."]}}